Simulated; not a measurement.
{"formula": "LiSr3FeO6", "space_group": "R-3c", "property": "Bader charges", "method": {"name": "r²SCAN+U (U = 2.5 eV on Fe), with Bader's analysis of the density", "program": "our DFT code", "known_error": "In our tests on over 100 crystals, our DFT code's and VASP's mean charges of an element differed by 0.01 e in the median, and by about 0.3 e at most, in perchlorates, where our DFT code's match a calculation with all the electrons."}, "notes": ["A Bader charge is not an oxidation state: in a salt it's usually smaller, and in an alloy it also counts how the atoms share the space.", "Our own script averages the atoms' charges, and gives any maximum of the density on a bond between two like atoms of a non-metal or metalloid to those atoms.", "The remaining notes are on the crystal's structure and ground state.", "In our tests on oxides, the gap in r²SCAN with a U missed measured ones by 0.5 eV on average, and was about as often too wide as too narrow.", "r²SCAN+U can choose the wrong magnetic order, or give one to a crystal that really has none."], "structure": {"cell": {"a": 9.501, "c": 10.916}, "sites": [["Li", "6a", 0, 0, 0.25], ["Sr", "18e", 0.3598, 0, 0.25], ["Fe", "6b", 0, 0, 0], ["O", "36f", 0.0194, 0.1684, 0.3974]], "relaxed_in": "r²SCAN+U (U = 2.5 eV on Fe)", "starting_structure": "a guess, made by putting other elements into another crystal's structure, and relaxing or resizing it with learned potentials"}, "values": {"mean_charges_e": {"Li": 0.9, "Sr": 1.59, "Fe": 1.96, "O": -1.27}, "mean_basin_volumes_Å3": {"Li": 3.3, "Sr": 15.9, "Fe": 6.3, "O": 14.1}}, "ground_state": {"method": "r²SCAN+U", "program": "our DFT code", "energy_above_hull_meV_per_atom": 0, "magnetic_order": "antiferromagnetic"}, "run_times": {"this_property": ["Our DFT code, r²SCAN+U single point with Bader charges (22 atoms, 128 k-points, spin-polarised): 24 s on 16 vCPUs (AMD EPYC)."]}}